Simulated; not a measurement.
{"formula": "Cr3NiSb4", "space_group": "P-3m1", "property": "orbital make-up of the electronic states", "method": {"name": "r²SCAN, with Löwdin's projections of the states", "program": "our DFT code", "known_error": "In our tests on 61 crystals, our DFT code and VASP agreed within 0.05 eV on a centre and 1 point on a share nine times in ten, but another choice of orbitals often changes a share by 10 to 60% of itself, and typically moves a centre by 0.1 eV, or by 0.3 for an early metal's d and 0.7 for a metal's p."}, "notes": ["Our DFT code projects the states on free atoms' orbitals, made orthogonal by Löwdin's method, and our own script averages over energy, so counts and shares are approximate.", "A shell's centre is the mean energy of the middle 80% of its filled states, over all its element's atoms, and its marks are the means around their 10% and 90% points. Its count includes its share of the bonds, so a formally empty shell has one too.", "Energies are from the Fermi level, and states are counted down to −12 eV, or −17 for Cr 3d, Sb 5s and Sb 5p. A shell may have gaps between its marks, so its centre is a mean and needn't be a level. Weight in a distant band can pull a mark far out, and the centre too.", "Densities of states are of both spins, and are converged to about 5%, except beside narrow peaks and in dips. Those at the Fermi level are averaged over about 0.1 eV, so beside a steep edge they take in its tail.", "The rest of the states lies in shells that aren't named, such as most elements' outer s, or in no orbital, as between the atoms. Most metals' empty p shells aren't projected on, so their neighbours' counts and shares take in part of that weight.", "These states are calculated without spin–orbit coupling, which would split Sb 5p.", "The remaining notes are on the crystal's structure and ground state.", "r²SCAN puts the magnetic metals Cr, Fe and Co too low in energy beside many of their compounds, so one that has been made can seem unstable, most of all where that element is among its competing phases.", "r²SCAN can give a metal moments that are too large, or that the real one lacks, and can choose the wrong order.", "r²SCAN's large moments on Cr made several metals' volumes over 5% too large in our tests."], "structure": {"cell": {"a": 4.108, "c": 10.985}, "sites": [["Cr", "1a", 0, 0, 0], ["Cr", "2c", 0, 0, 0.254], ["Ni", "1b", 0, 0, 0.5], ["Sb", "2d", "1/3", "2/3", 0.1265], ["Sb", "2d", "1/3", "2/3", 0.6109]], "relaxed_in": "r²SCAN", "starting_structure": "a calculated one from the Materials Project"}, "values": {"filled_shells": {"Cr 3d": {"electrons_per_atom": 5.0, "centre_eV": -2.32, "lower_mark_eV": -4.3, "upper_mark_eV": -1.1}, "Ni 3d": {"electrons_per_atom": 8.8, "centre_eV": -2.53, "lower_mark_eV": -3.9, "upper_mark_eV": -1.4}, "Sb 5s": {"electrons_per_atom": 1.6, "centre_eV": -9.85, "lower_mark_eV": -11.3, "upper_mark_eV": -6.1}, "Sb 5p": {"electrons_per_atom": 3.6, "centre_eV": -3.37, "lower_mark_eV": -5.9, "upper_mark_eV": -1.1}}, "states_at_the_fermi_level_per_eV_per_atom": 0.25, "mean_states_per_eV_per_atom_in_ranges_from_the_fermi_level": {"−1.5 to 0 eV": 0.52, "−0.3 to 0 eV": 0.29, "0 to 0.3 eV": 0.28, "0 to 1.5 eV": 0.57}, "shares_at_the_fermi_level_percent": {"Cr 3d": 39, "Sb 5p": 38, "Ni 3d": 11, "Sb 5s": 6, "the rest": 6}, "states_at_the_fermi_level_per_eV_per_atom_of_its_element": {"Cr 3d": 0.26, "Ni 3d": 0.23, "Sb 5s": 0.031, "Sb 5p": 0.19}}, "ground_state": {"method": "r²SCAN", "program": "our DFT code", "energy_above_hull_meV_per_atom": 23, "magnetic_order": "ferrimagnetic"}, "notes_on_the_results": {"notes": ["Within 1.5 eV of the Fermi level the density of states, per eV and atom and averaged over about 0.1 eV, is highest (1.11) at the lower end of that range. Within 1.5 eV of the Fermi level it is lowest (0.25) at +0.10 eV."]}, "run_times": {"this_property": ["Our DFT code, r²SCAN single point with density of states (8 atoms, 400 k-points, 1,944-point k-mesh for the density of states, spin-polarised): 28 s on 16 vCPUs (AMD EPYC)."]}}